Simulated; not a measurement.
{"formula": "MnV2O5", "space_group": "Cmcm", "property": "band gap", "method": {"name": "HSE06, without phonons or spin–orbit coupling", "program": "dft", "known_error": "In our tests on 44 magnetic insulators of 3d metals, HSE06 missed the measured gap, mostly an edge of absorption, by 0.7 eV on average, and was usually too wide."}, "notes": ["Whether the gap is direct is judged in the zone of the magnetic cell, which is twice as large as the crystal's primitive cell and folds its bands.", "HSE06 can hold up moments and open a false gap in a compound that is really a metal, as many with one d electron or a mixed valence are.", "The remaining notes are on the crystal's structure and ground state.", "r²SCAN+U can choose the wrong magnetic order, or give one to a crystal that really has none."], "structure": {"cell": {"a": 3.771, "b": 9.567, "c": 10.141}, "sites": [["Mn", "4c", 0, 0.1856, 0.25], ["V", "8f", 0, 0.1395, 0.5698], ["O", "4c", 0, 0.7813, 0.25], ["O", "8f", 0, 0.0354, 0.1117], ["O", "8f", 0, 0.3055, 0.0594]], "relaxed_in": "r²SCAN+U (U = 1.7 eV on Mn and 1 eV on V)", "starting_structure": "a calculated one from the Alexandria database"}, "values": {"band_gap_eV": 2.1, "gap_type": "indirect, but nearly direct", "least_direct_gap_eV": 2.12, "sizes_of_the_largest_moments_within_atomic_spheres_μB": {"Mn": 3.99, "V": 0.84}}, "ground_state": {"method": "r²SCAN+U", "program": "dft", "energy_above_hull_meV_per_atom": 24, "band_gap_eV": 1.05, "magnetic_order": "antiferromagnetic"}, "run_times": {"this_property": ["HSE06 single point with band energies (32 atoms, 24 k-points, bands at 5 k-points, spin-polarised): 2.0 min on 16 vCPUs (AMD EPYC)."]}}